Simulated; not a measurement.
{"material": "Fm-3m NbN(100) on Im-3m W(100)", "family": "joints between two conductors", "design": {"substrate": "W", "film": "NbN", "fit": 1}, "method": "One abrupt interface between two stoichiometric slabs in vacuum, at 0 K, with the film strained to the substrate. Indices are on the axes of each space group's standard setting. Each crystal was relaxed beforehand in r²SCAN+rVV10 in VASP. The learned potential PET-MAD ranked its faces and endings, and with D3 chose the arrangement, and but for magnetic metals and some other magnets set the film's thinning and inner displacements and each slab's far face, which DFT holds as they are. r²SCAN+rVV10 in our DFT code (PAW, 480 eV, dipole correction) relaxed up to 6 Å on each side of the interface, and the same atoms of each slab alone, for up to three pairs of endings. The values are those of the pair with the highest work of separation less the cost of its two cuts, which is the potential's less what the bare slabs gain in DFT.", "check_against_measurements": {"summary": "The works were compared with published values for 30 pairs. The 6 pairs of solid elements, whose values rest on estimated surface energies, were 0.27 J/m² off (root mean square), but the 24 of a metal on a carbide, nitride or boride, mostly measured as liquid drops and then raised by 28% (the median by which the solid metals' calculated surface energies exceed their liquids' measured surface tensions), were 1.3 J/m² too high on average, and their differences hardly beat predicting none (1.15 against 1.26 J/m²). The work functions of 41 faces, nearly all of elements, were 0.31 eV off, and 0.11 eV too low on average. Works between other compounds, and the distance, are unchecked. About a fifth of the library was added after this comparison: most of its magnets, ordered alloys and semimetals, every crystal of over 24 atoms, and those with Pr, Nd or a noble gas.", "properties": {"work of separation": {"bar": "missed, with an error in a change of 1.18 J/m², against a bar of 0.45 and 1.44 for predicting no change", "least_change_taken_as_resolved": "1.45 J/m²"}, "contact potential": {"bar": "missed, with an error in a change of 0.41 eV, against a bar of 0.30 and 0.82 for predicting no change", "least_change_taken_as_resolved": "0.45 eV"}}}, "warnings": ["Nothing tests how far the two crystals would react in time, or whether this interface could be grown. Other faces, endings or oxygen contents can give very different values."], "substrate": {"formula": "W", "space_group": "Im-3m", "lattice_lengths_A": [3.159, 3.159, 3.159], "face": "(100)", "cells_in_the_ending": 1, "outer_planes_before_relaxing": "W, W at 1.6 Å", "bare_work_function_eV": 4.22}, "film": {"formula": "NbN", "space_group": "Fm-3m", "lattice_lengths_A": [4.404, 4.404, 4.404], "face": "(100)", "cells_in_the_ending": 1, "outer_planes_before_relaxing": "NbN, NbN at 2.2 Å", "on_the_relaxed_bare_face": "each element's outermost atom lies at a depth of 0.0 Å for N and 0.3 Å for Nb", "note": "The lattice lengths are the unstrained crystal's, and the bare levels the strained film's.", "bare_work_function_eV": 3.25}, "fit": "1 cell of NbN(100) on 1 of W(100), with [01-1] along [001], in 10.0 Å² and 20 atoms; the film is strained by +1.4% and +1.4% in the plane and −0.2% along its normal", "values": {"work_of_separation_J_per_m2": 6.77, "shortest_distance_across_A": 2.09, "contact_potential_eV": -0.96}, "standard_errors": {}, "definitions": {"work_of_separation_J_per_m2": "The energy to part the interface into two relaxed slabs, with the film still strained.", "shortest_distance_across_A": "The shortest distance between an atom of the substrate and one of the film.", "contact_potential_eV": "The film's work function less the substrate's, on the bare faces that join."}, "search": ["the learned potential PET-MAD, with D3's dispersion, relaxed 32 placings, and has a work of separation of 6.25 J/m² for this one", "NbN ends, before relaxing and in one cell of its face, in NbN, NbN at 2.2 Å"], "other_endings": [], "bonding": "shortest distance across 2.09 Å (N–W, the film's atom first); contacts within 1.17 times their covalent radii and 0.7 Å of both atoms' shortest: N–W 10.0 per nm² at 2.09 Å, Nb–W 10.0 per nm² at 3.37 Å", "structure": {"cell_A": [[3.159, 0.0, 0.0], [0.0, 3.159, 0.0], [0.0, 0.0, 38.4]], "symbols": "W W W W W W W W Nb N Nb N Nb N Nb N Nb N Nb N", "substrate_atoms": 8, "positions_from_the_learned_potential_A": [[1.59, 1.58, 7.22], [0.0, 0.0, 8.62], [1.58, 1.58, 10.27], [0.0, 3.16, 11.81], [1.58, 1.58, 13.41], [3.16, 0.0, 14.97], [1.58, 1.58, 16.56], [3.16, 0.0, 18.12], [0.0, 0.03, 30.91], [1.59, 1.61, 31.18], [1.58, 1.61, 28.99], [0.0, 0.03, 28.82], [3.16, 0.03, 26.66], [1.58, 1.61, 26.66], [1.57, 1.86, 24.43], [3.15, 0.28, 24.55], [3.16, 3.13, 22.41], [1.58, 1.56, 22.2], [1.58, 1.59, 19.93], [3.16, 0.0, 20.22]], "relaxed_positions_A": [[1.59, 1.58, 7.22], [0.0, 0.0, 8.62], [1.58, 1.58, 10.27], [0.0, 3.16, 11.81], [1.58, 1.58, 13.41], [3.16, -0.0, 14.97], [1.58, 1.58, 16.58], [3.16, -0.01, 18.11], [-0.0, 0.06, 30.85], [1.58, 1.64, 31.12], [1.58, 1.64, 28.93], [-0.0, 0.06, 28.76], [3.15, 0.05, 26.61], [1.57, 1.63, 26.61], [1.58, 1.89, 24.4], [3.15, 0.29, 24.54], [3.16, 3.1, 22.41], [1.58, 1.54, 22.19], [1.58, 1.6, 19.95], [3.16, 0.01, 20.2]], "largest_force_eV_per_A": 0.053}, "run_times": ["structure search with the learned potential PET-MAD and D3 (20 atoms): 64 s on 16 vCPUs (Intel Xeon).", "r²SCAN+rVV10 relaxation of a slab in our DFT code, 3 runs (8 to 20 atoms): 18 to 68 s each on 16 vCPUs (AMD EPYC).", "r²SCAN+rVV10 single point of a slab in our DFT code, 3 runs (8 to 20 atoms): 7 to 23 s each on 16 vCPUs (AMD EPYC)."]}